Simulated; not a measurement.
{"formula": "Rh2ZnSn", "space_group": "P4/mmm", "property": "electric field gradients and quadrupole couplings", "method": {"name": "r²SCAN", "program": "dft", "known_error": "In our tests on 74 crystals, 83 quadrupole couplings of various elements lay typically 10% from the measured ones, and within 25% four times in five, though small ones can be far off."}, "notes": ["The gradients are for atoms at rest. Vzz is the tensor's principal value of largest size. A coupling is the size of eQVzz/h, for the isotope's tabulated quadrupole moment Q (Stone, IAEA, INDC(NDS)-0833, 2021).", "Spin–orbit coupling is left out, which can move the gradients at and beside Sn. In our tests it moved some heavy elements' by next to nothing, and Bi's in Bi₂Se₃ by over half."], "caution": "Some of these results are doubtful; see the notes after them.", "values": {"sites": {"Rh": {"Vzz_1e21_V_per_m2": -4.1, "asymmetry": 0.56}, "Zn": {"Vzz_1e21_V_per_m2": -2.26, "asymmetry": 0.0, "Vzz_axis": "along c", "isotope": "67Zn", "quadrupole_coupling_size_MHz": 6.66, "highest_NQR_line_MHz": 2.0}, "Sn": {"Vzz_1e21_V_per_m2": 0.47, "asymmetry": 0.0}}}, "structure": {"cell": {"a": 4.268, "c": 3.294}, "sites": [["Rh", "2e", 0, 0.5, 0.5], ["Zn", "1a", 0, 0, 0], ["Sn", "1c", 0.5, 0.5, 0]], "relaxed_in": "r²SCAN", "starting_structure": "a calculated one from the Open Quantum Materials Database"}, "ground_state": {"method": "r²SCAN", "program": "dft", "energy_above_hull_meV_per_atom": 45, "magnetic_order": "none"}, "notes_on_the_results": {"notes": ["At Rh and Sn, a coarser mesh of k-points may change the gradient by up to a quarter, or by 0.04 × 10²¹ V/m² where it is small.", "The remaining notes are on the crystal's structure and ground state.", "Another structure of this formula, one from the Materials Project in space group Fm-3m, lies 35 meV per atom below the crystal."]}, "run_times": {"this_property": ["r²SCAN single point with electric field gradients (4 atoms, 16,224 k-points): 25 s on 16 vCPUs (Intel Xeon).", "r²SCAN single point with electric field gradients (4 atoms, 6,400 k-points): 17 s on 4 vCPUs (AMD EPYC).", "Together these used 7.8 vCPU-minutes."]}}